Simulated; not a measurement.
{"formula": "Sc5Rh6In", "space_group": "Cmmm", "property": "optical response and colour of a metal", "method": {"name": "r²SCAN", "program": "dft", "known_error": "In our tests on 21 metals, its reflectance near 633 nm missed the measured one by 4 percentage points in the median, but by 19 to 28 in copper, TiN and AuAl₂, and in an earlier test by 38 in VN."}, "notes": ["The spectrum is that of independent particles, without local fields or spin–orbit coupling. The free electrons' damping isn't calculated, but taken as 0.1 eV. The transitions between bands are smeared by 0.1 eV, and their lifetimes, which would smooth peaks and dips, are left out.", "A reflectance is a flat surface's at normal incidence, and the colour is that of its mirror reflection in daylight. They and ε are means over polarisations. The film is free-standing and has that mean ε, and the sunlight is AM1.5G. The sphere is far smaller than the wavelength, and a value for a range is a mean over photon energy. The dip is the lowest clear local minimum from 390 to 750 nm, and its place is only rough.", "The lowest plasmon is taken as the first energy at which ε₁ rises through zero with an ε₂ under 2, or under 5 if that zero is sharp. The strongest peak of energy loss can lie far higher. Over 8 eV ε₁ often grazes zero, so the plasmon can be many eV wide, and another zero could have counted. Its energy hasn't been tested against measurement."], "structure": {"cell": {"a": 4.517, "b": 13.562, "c": 6.446}, "sites": [["Sc", "2a", 0, 0, 0], ["Sc", "4i", 0, 0.3333, 0], ["Sc", "4j", 0, 0.337, 0.5], ["Rh", "4l", 0, 0.5, 0.2433], ["Rh", "8n", 0, 0.1686, 0.2491], ["In", "2d", 0, 0, 0.5]], "relaxed_in": "r²SCAN", "starting_structure": "a calculated one from the Alexandria database"}, "values": {"unscreened_plasma_energy_of_free_electrons_eV": 3.25, "polarisation_of_plasmon_and_onset": "none, as they are those of the mean ε", "lowest_plasmon_eV": 11.8, "interband_onset_eV": null, "reflectance_percent": {"450 nm": 31, "550 nm": 45, "633 nm": 54, "650 nm": 56}, "permittivity_at_633_nm": {"ε1": -4.3, "ε2": 12}, "dip_in_reflectance": {"wavelength_nm": 440, "reflectance_percent": 31}, "interband_ε2": {"0.5 eV": 79, "0.75 eV": 53, "1 eV": 48, "1.25 eV": 32, "1.5 eV": 21, "2 eV": 12, "3 eV": 8.0, "5 eV": 13}, "plasmonic_quality_−ε1/ε2_at_633_nm": 0.35, "colour_CIELAB": {"L*": 73, "a*": 4, "b*": 16, "C*": 17}, "sunlight_absorbed_by_an_opaque_piece_percent": 43, "daylight_through_a_10_nm_film_percent": 40, "width_of_hyperbolic_range_eV": 0.0, "absorption_of_a_small_sphere_in_water_um2_per_um3": {"400 to 700 nm": 20, "700 to 1350 nm": 5.4}, "mean_interband_ε2_from_800_to_2500_nm": 44}, "ground_state": {"method": "r²SCAN", "program": "dft", "energy_above_hull_meV_per_atom": 8, "magnetic_order": "none"}, "notes_on_the_results": {"notes": ["The free electrons' plasma energy is 3.25 eV (3.3 along a, 3.2 along b and 3.2 along c). The mean ε₁ first rises through zero at 2.38 eV, but with an ε₂ of 8.9 that is too damped to count as a plasmon. The lowest zero that is sharp, or has little loss, is the plasmon at 11.80 eV.", "Up to 8 eV, the mean ε₂ of the transitions between bands has a local peak of 21 at 4.4 eV. It is already over 1 at 0.3 eV, the lowest energy that is looked at, so no onset is given. A clear window, in which it stays under 1 just above the plasmon, is looked for only where the plasmon lies under 5 eV.", "Between 0.5 and 5 eV, a small sphere of it in water absorbs with its most prominent peak at 2.44 eV, where its cross-section for each volume is 25 μm² per μm³ and ε is 0.49 + 8.3i. By 5 eV that cross-section has risen further, to 39. The sphere's plasmon needs ε₁ near −3.5 and a small ε₂."]}, "run_times": {"this_property": ["r²SCAN single point with independent-particle optics (12 atoms, 320 k-points, 80-point k-mesh for the optics, 201 bands, k·p interpolation between the k-points): 2.5 min on 4 vCPUs (AMD EPYC)."]}}